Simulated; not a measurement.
{"formula": "CuPdP2O7", "space_group": "C2/c", "property": "vacancy", "of": {"defect": "O vacancy", "site": ["O", "8f", 0.1155, 0.161, 0.3966], "charge": 0}, "method": {"name": "r²SCAN supercell, relaxed in a fixed cell", "program": "dft", "known_error": "In 25 pure metals the vacancy's energy was 0.3 eV from the measured one on average and up to 1.1 eV off, and O's in twelve oxides 0.8 eV and up to 1.9; no alloy or metallic compound was checked, and of magnetic compounds only two oxides, whose O vacancies were 0.3 and 0.9 eV too high."}, "notes": ["It is in a ferromagnetic supercell of 132 atoms that repeats every 12.3 Å.", "In the compound the chemical potential of O is at most its element's, and wherever it is lower, the vacancy costs less by as much.", "Only the neutral defect was calculated, though in a crystal with a gap a charged one may cost less.", "An element's sites are numbered in the order in which the structure lists them.", "The remaining notes are on the crystal's structure and ground state.", "r²SCAN can choose the wrong magnetic order, or give one to a crystal that really has none."], "caution": "The crystal's structure or ground state is in some doubt; see the notes after the results.", "values": {"formation_energy_with_its_atom_put_in_its_element_eV": 3.34, "the_same_with_no_atom_moved_eV": 4.6, "element_as": "O₂ molecules", "change_of_net_moment_muB": 0.0}, "structure": {"cell": {"a": 12.946, "b": 5.159, "c": 8.129, "beta": 99.37}, "sites": [["Cu", "4c", 0.25, 0.25, 0], ["Pd", "4a", 0, 0, 0], ["P", "8f", 0.1116, 0.3724, 0.2659], ["O", "4e", 0, 0.5142, 0.25], ["O", "8f", 0.1128, 0.265, 0.0869], ["O", "8f", 0.1155, 0.161, 0.3966], ["O", "8f", 0.1943, 0.4232, 0.8005]], "relaxed_in": "r²SCAN", "starting_structure": "a guess, made by putting other elements into another crystal's structure, and relaxing or resizing it with learned potentials"}, "ground_state": {"method": "r²SCAN", "program": "dft", "energy_above_hull_meV_per_atom": 0, "magnetic_order": "ferromagnetic", "kind_of_order_is_decided_in_this_method": false}, "notes_on_the_results": {"notes": ["Of the sites that DFT relaxed, the cheapest is O3.", "Relaxing moves the nearest atom, P, by 0.41 Å inwards. The distances that shorten by 0.4 Å or more, to under 3.6 Å, are 1 P–Pd from 3.21 to 2.31 Å, 1 O–Pd from 4.11 to 3.38 Å, 1 O–Pd from 4.37 to 3.38 Å, 1 O–P from 4.20 to 3.53 Å and 1 O–O from 4.14 to 3.55 Å. One further O atom moves by 0.8 Å.", "The crystal's gap in r²SCAN is 1.02 eV, and the vacancy leaves no level deep in it, and no free electrons or holes. Its filled levels lie in the valence band or near it, so any electrons that it frees lie that low, which doesn't rule out a deep donor.", "A learned potential (PET-OMat) gave DFT its first guesses, and found no other low minimum by pushing the atoms around this vacancy. From the undistorted crystal, DFT reached the same energy. Also relaxed: O2, 0.22 eV higher (its largest move is O's 1.34 Å and its shortest new contact is Cu–O at 1.93 Å); O4, 0.71 eV higher (its largest move is O's 0.28 Å and its shortest new contact is Cu–P at 2.61 Å); O1, 0.78 eV higher (its largest move is O's 0.50 Å and its shortest new contact is P–P at 2.30 Å).", "The remaining notes are on the crystal's structure and ground state.", "The magnetic order is undecided, since the lowest states are too close to rank with confidence.", "The gap depends on the order: in r²SCAN and on the same k-points, another state, with opposed spins and no net moment, has a gap that is 0.17 eV wider.", "Without a U, the gap in r²SCAN of a compound with moments on an open d shell can be several times too narrow."]}, "run_times": {"this_property": ["The learned potential PET-OMat, relaxations of a supercell with a vacancy (131 atoms, 4 defect positions): 4.3 min on 16 vCPUs (AMD EPYC).", "r²SCAN relaxation in a fixed cell, 8 runs (4 k-points, spin-polarised): from 76 s (131 atoms, 6 steps) to 6.5 min (131 atoms, 5 steps) on 16 vCPUs (Intel Xeon), summing to 25 min.", "r²SCAN single point, 6 runs (spin-polarised): from 19 s (22 atoms, 72 k-points) to 1.9 min (131 atoms, 4 k-points) on 16 vCPUs, summing to 7.8 min.", "r²SCAN single point (22 atoms, 24 k-points, spin-polarised): 17 s on 4 vCPUs (Intel Xeon).", "Together these used 10 vCPU-hours.", "Its runs, timed or not, include those on the perfect crystal, but not any shared ones behind its element's energy."]}}